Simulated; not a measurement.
{"formula": "K2Cu(C2O4)2·4H2O", "space_group": "P2_1/c", "property": "relaxed structure and formation energy", "method": {"name": "r²SCAN+U+rVV10 (U = 3 eV on Cu)", "program": "dft", "known_error": "On molecular and organic crystals with hydrogen in our tests, none with a Hubbard U, it put 14 formation energies 0.1 eV per atom below their measured enthalpies, and made volumes 5% too small, on average. Its competing phases and elements may have used any of our builds. Put on one zero, their energies agreed within 0.13 meV per atom in nine of ten, but about one magnetic run in fifty ended in another state."}, "notes": ["A learned potential took the relaxation's first steps, and DFT finished it. No distortion of lower symmetry was looked for, except any that an order of spins or orbitals brings, so the crystal may be unstable against one.", "The hull is built from a list of measured and predicted phases of these elements, in the same method. Most of those were relaxed by a learned potential and then loosely by DFT, which in a few left the potential's cell as it was.", "The energies of the metals with a U, and of O₂, F₂ and Cl₂, each have a shift that is fitted to measured formation enthalpies.", "The formation energy leaves out zero-point energy, which matters with so much hydrogen.", "A label such as H1 counts that element's sites, in the structure's order.", "The formation energy is relative to bcc K, Cu's fitted energy, H₂ molecules, graphite and O₂'s fitted energy.", "Our list of phases has no other structure of this formula, so none was compared.", "In our tests on ten oxides and oxychlorides of divalent Cu, the gap in r²SCAN with a U missed measured ones by 0.4 eV on average, and was from 1.0 too narrow to 0.4 too wide.", "r²SCAN+U+rVV10 can choose the wrong magnetic order, or give one to a crystal that really has none."], "caution": "Some of these results are doubtful; see the notes after them.", "values": {"formation_energy_eV_per_atom": -1.301, "energy_above_hull_meV_per_atom": 49, "band_gap_eV": 2.48, "gap_is_direct": false, "least_direct_gap_eV": 2.85, "density_g_per_cm3": 2.31, "volume_Å3_per_atom": 10.4, "magnetic_order": "ferromagnetic", "kind_of_order_is_decided_in_this_method": false, "net_moment_μB_per_formula_unit": 1.0, "dimensions_of_bonding": 2, "is_polar": false, "nearest_neighbours_Å": {"H–O": 0.97, "C–O": 1.23, "Cu–O": 1.94, "K–O": 2.72}, "neighbours": {"K": "8 O at 2.72 to 3.01 Å", "Cu": "6 O (4 at 1.94 and 2 at 2.77 Å) [CuO₄ square, angles 85 to 95°]", "H1, H2, H3 and H4": "1 O at 0.97 to 0.98 Å, facing 1 O at 1.77 to 1.99 Å (O–H···O 159 to 175°)", "C1 and C2": "2 O at 1.23 to 1.29 Å (125 to 126° apart) and 1 C at 1.55 Å", "O1": "1 C at 1.23 Å and 3 K (1 at 2.77, 1 at 2.82 and 1 at 2.83 Å)", "O2": "1 C at 1.29 Å and 1 Cu at 1.94 Å (C–O–Cu 113°)", "O3 and O6": "2 H at 0.97 to 0.98 Å (103 to 107° apart) and 2 K at 2.72 to 3.01 Å (K–O–K 78 to 82°)", "O4": "1 C at 1.29 Å and 2 Cu at 1.94 and 2.77 Å", "O5": "1 C at 1.23 Å and 1 K at 2.76 Å"}, "shortest_distances_of_other_pairs_Å": {"Cu–C": 2.7, "K–K": 3.61, "Cu–Cu": 3.61}, "lowest_mixture_of_other_formulas": [{"formula": "KHCO3", "space_group": "P-1", "share_of_atoms": 0.444, "formation_energy_eV_per_atom": -1.69, "structure_is_from": "the Materials Project"}, {"formula": "H2O", "space_group": "R-3", "share_of_atoms": 0.333, "formation_energy_eV_per_atom": -1.085, "structure_is_from": "the Materials Project"}, {"formula": "CO2", "space_group": "Pa-3", "share_of_atoms": 0.167, "formation_energy_eV_per_atom": -1.419, "structure_is_from": "the Materials Project"}, {"formula": "Cu", "share_of_atoms": 0.037}, {"formula": "C", "share_of_atoms": 0.018}], "energy_above_that_mixture_meV_per_atom": 49}, "structure": {"cell": {"a": 3.608, "b": 14.604, "c": 11.073, "beta": 105.7}, "sites": [["K", "4e", 0.2568, 0.136, 0.5115], ["Cu", "2a", 0, 0, 0], ["H", "4e", 0.1754, 0.7126, 0.3378], ["H", "4e", 0.3544, 0.6815, 0.4722], ["H", "4e", 0.4692, 0.1292, 0.2588], ["H", "4e", 0.4725, 0.7324, 0.2007], ["C", "4e", 0.0534, 0.5226, 0.7474], ["C", "4e", 0.2244, 0.0973, 0.8245], ["O", "4e", 0.1362, 0.5193, 0.8625], ["O", "4e", 0.1785, 0.0323, 0.1765], ["O", "4e", 0.1887, 0.7288, 0.424], ["O", "4e", 0.3033, 0.0921, 0.9446], ["O", "4e", 0.359, 0.1543, 0.7664], ["O", "4e", 0.347, 0.6724, 0.1902]], "relaxed_in": "r²SCAN+U+rVV10 (U = 3 eV on Cu)", "before_relaxation": {"source": "a calculated one from the Materials Project", "space_group": "P2_1/c", "cell": {"a": 3.892, "b": 14.876, "c": 11.413, "beta": 106.51}, "sites": [["K", "4e", 0.2333, 0.1312, 0.5132], ["Cu", "2a", 0, 0, 0], ["H", "4e", 0.1743, 0.7143, 0.3458], ["H", "4e", 0.3764, 0.6889, 0.4783], ["H", "4e", 0.4749, 0.1254, 0.2624], ["H", "4e", 0.4851, 0.7283, 0.2019], ["C", "4e", 0.0589, 0.5252, 0.7447], ["C", "4e", 0.2044, 0.0981, 0.8259], ["O", "4e", 0.1437, 0.5215, 0.8582], ["O", "4e", 0.1761, 0.0289, 0.1756], ["O", "4e", 0.2291, 0.737, 0.4297], ["O", "4e", 0.2788, 0.0935, 0.9439], ["O", "4e", 0.33, 0.1547, 0.7689], ["O", "4e", 0.3563, 0.6704, 0.1898]]}}, "notes_on_the_results": {"notes": ["The lowest orders that were compared lie within 1 meV per magnetic atom of each other, so in this method the crystal would order only below about 10 K, if at all, unless other pairs of spins couple more strongly.", "Through its 6 O, Cu shares edges with 2 Cu. That count leaves out K and C.", "The strongest bonds, judged by their lengths, form layers, and the shortest contact between those is H–O at 1.77 Å. Between atoms other than H it is O–O at 2.74 Å.", "The relaxed crystal is itself among the listed phases, one from the Materials Project, and the Materials Project or the COD lists a sample in its space group.", "The lowest calculated mixture of competing phases rests on the fitted energy of Cu, with which that metal's compounds are usually off by 0.1 eV for each of its atoms, and seldom by over 0.3. Alloys and other metal-rich compounds of Cu are left out in r²SCAN+U+rVV10, and one of them might lower the mixture.", "The magnetic order is undecided, since the lowest states are too close to rank with confidence.", "Occupations of the d shells' natural orbitals, out of 1 for each spin, with U = 3 eV on Cu: Cu, majority 1.00 × 3, 0.99, 0.98 and minority 1.00 × 3, 0.98, 0.35.", "The electrons with a U may settle in several states, and this is the lowest that a search found in this cell.", "The band gap runs from the top of the valence bands at a point near k = (0.1, 0, −0.38) in the majority spin to the bottom of the conduction bands at Γ in the other. At their nearest, the two edges' k-points lie 0.24 Å⁻¹ apart. The least direct gap within one spin lies at the zone-boundary point k = (0.5, 0, 0). Here k is in the reciprocal axes of the conventional cell."]}, "run_times": {"relaxation_and_ground_state": ["The learned potential PET-MAD, first guess at the structure, which DFT may not use (54 atoms): 17 s on 4 vCPUs (Intel Xeon).", "r²SCAN+U+rVV10 single point, 11 runs: from 11 s (54 atoms, 20 k-points, light settings) to 45 s (108 atoms, 12 k-points, spin-polarised, light settings) on 16 vCPUs (AMD EPYC), summing to 4.3 min.", "r²SCAN+U+rVV10 search for the lowest filling of the orbitals, 2 runs (54 atoms, 6 k-points, spin-polarised, light settings): 19 to 27 s each on 16 vCPUs (AMD EPYC).", "r²SCAN+U+rVV10 relaxation, 2 runs (54 atoms, spin-polarised): 32 s (72 k-points, 2 steps) and 79 s (20 k-points, 10 steps) on 16 vCPUs (AMD EPYC).", "r²SCAN+U+rVV10 relaxation, 3 runs (54 atoms, spin-polarised): from 21 s (20 k-points, 2 steps) to 67 s (16 k-points, 11 steps) on 16 vCPUs (AMD EPYC), summing to 2.5 min.", "r²SCAN+U+rVV10 single point, 8 runs (spin-polarised, light settings): from 11 s (54 atoms, 10 k-points) to 69 s (108 atoms, 28 k-points) on 16 vCPUs (AMD EPYC), summing to 4.2 min.", "r²SCAN+U+rVV10 single point with band energies, 3 runs (54 atoms, 72 k-points, spin-polarised): from 40 s (bands at 10 k-points) to 87 s (bands at 56 k-points) on 16 vCPUs (AMD EPYC), summing to 3.5 min.", "Together these used 4.6 vCPU-hours."]}}